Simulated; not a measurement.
{"formula": "CrP2O7", "space_group": "P2_1/c", "property": "orbital make-up of the electronic states", "method": {"name": "r²SCAN+U (U = 1 eV on Cr), with Löwdin's projections of the states", "program": "our DFT code", "known_error": "In our tests on eleven compounds of Cr to Ni, VASP's U, which acts on other orbitals than our DFT code's, gave the d states 1 to 9 points more of the valence edge, in one made the lowest empty state another band's, and moved the d states' centre up by up to 0.4 eV and the anion's p down by up to 0.6 in the five where those were compared, while another choice of orbitals often changes a share by 10 to 60% of itself."}, "notes": ["Our DFT code projects the states on free atoms' orbitals, made orthogonal by Löwdin's method, and our own script averages over energy, so counts and shares are approximate.", "A shell's centre is the mean energy of the middle 80% of its filled states, over all its element's atoms, and its marks are the means around their 10% and 90% points. Its count includes its share of the bonds, so a formally empty shell has one too.", "What a shell has below the lowest energy that is counted, as in the 2s bands of N, O and F, is left out, so its count can be short.", "Energies are from the valence-band top, and states are counted down to −12 eV. A shell may have gaps between its marks, so its centre is a mean and needn't be a level. Weight in a distant band can pull a mark far out, and the centre too.", "The U lowers the filled states of the shell that it acts on and raises the empty ones, so these figures depend on its size.", "The shares of the highest filled and the lowest empty state are means over any states that are degenerate with them. Those within 0.3 eV can differ, since a flatter band nearby can outweigh that state.", "The rest of the states lies in shells that aren't named, such as most elements' outer s, or in no orbital, as between the atoms. Most metals' empty p shells aren't projected on, so their neighbours' counts and shares take in part of that weight.", "The remaining notes are on the crystal's structure and ground state.", "r²SCAN+U can choose the wrong magnetic order, or give one to a crystal that really has none."], "caution": "The crystal's structure or ground state is in some doubt; see the notes after the results.", "values": {"filled_shells": {"Cr 3d": {"electrons_per_atom": 3.9, "centre_eV": -3.38, "lower_mark_eV": -6.9, "upper_mark_eV": -0.5}, "P 3p": {"electrons_per_atom": 1.1, "centre_eV": -5.89, "lower_mark_eV": -9.8, "upper_mark_eV": -2.4}, "O 2p": {"electrons_per_atom": 5.0, "centre_eV": -3.46, "lower_mark_eV": -7.3, "upper_mark_eV": -1.0}}, "shares_within_0.3_eV_of_the_valence_band_top_percent": {"O 2p": 62, "Cr 3d": 34, "P 3p": 1, "the rest": 4}, "shares_within_0.3_eV_of_the_conduction_band_bottom_percent": {"Cr 3d": 62, "O 2p": 31, "P 3p": 3, "the rest": 4}, "shares_of_the_highest_filled_state_percent": {"O 2p": 61, "Cr 3d": 35, "the rest": 3}, "shares_of_the_lowest_empty_state_percent": {"Cr 3d": 67, "O 2p": 24, "P 3p": 5, "the rest": 4}, "other_spins_edge_below_the_valence_band_top_eV": 0.68, "other_spins_edge_above_the_conduction_band_bottom_eV": 1.93, "top_and_bottom_have_opposite_spins": false}, "structure": {"cell": {"a": 8.388, "b": 4.864, "c": 13.454, "beta": 114.42}, "sites": [["Cr", "4e", 0.2434, 0.252, 0.4881], ["P", "4e", 0.1719, 0.7475, 0.6188], ["P", "4e", 0.3395, 0.7487, 0.8717], ["O", "4e", -0.0086, 0.6466, 0.1003], ["O", "4e", 0.168, 0.0501, 0.0836], ["O", "4e", 0.2705, 0.5681, 0.0725], ["O", "4e", 0.2156, 0.5654, 0.3974], ["O", "4e", 0.3243, 0.0521, 0.3966], ["O", "4e", 0.2884, 0.7381, 0.2453], ["O", "4e", 0.4739, 0.1426, 0.0792]], "relaxed_in": "r²SCAN+U (U = 1 eV on Cr)", "starting_structure": "a calculated one from the Materials Project"}, "ground_state": {"method": "r²SCAN+U", "program": "our DFT code", "energy_above_hull_meV_per_atom": 30, "magnetic_order": "ferromagnetic", "kind_of_order_is_decided_in_this_method": false}, "notes_on_the_results": {"notes": ["The remaining notes are on the crystal's structure and ground state.", "The crystal's relaxation moved far from the starting structure.", "Another structure of this formula, one from the Materials Project in space group P2_1, lies 6 meV per atom below the crystal.", "The magnetic order is undecided, since the lowest states are too close to rank with confidence.", "The gap depends on the order: in r²SCAN+U and on the same k-points, another state, with opposed spins and no net moment, has a gap that is 0.11 eV wider.", "The electrons with a U may settle in several states, and this is the lowest that a search found in this cell.", "In our tests on oxides of tetravalent or pentavalent Cr, so narrow a gap in r²SCAN with a U was typically a quarter of HSE06's. So it may be several times too narrow, though the only one that we could set against measurement was too wide."]}, "run_times": {"this_property": ["Our DFT code, r²SCAN+U single point with density of states (40 atoms, 72 k-points, 420-point k-mesh for the density of states, spin-polarised): 16 min on 16 vCPUs (Intel Xeon)."]}}